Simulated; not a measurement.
{"formula": "Ba2CuBr6", "space_group": "P2_1/c", "property": "band gap", "method": {"name": "HSE06, without phonons or spin–orbit coupling", "program": "dft", "known_error": "In our tests on 44 magnetic insulators of 3d metals, HSE06 missed the measured gap, mostly an edge of absorption, by 0.7 eV on average, and was usually too wide."}, "notes": ["The least direct gap is taken within one spin.", "The remaining notes are on the crystal's structure and ground state.", "r²SCAN+rVV10 can choose the wrong magnetic order, or give one to a crystal that really has none."], "caution": "The crystal's structure or ground state is in some doubt; see the notes after the results.", "structure": {"cell": {"a": 6.717, "b": 8.476, "c": 11.897, "beta": 123.42}, "sites": [["Ba", "4e", 0.2934, 0.1122, 0.7384], ["Cu", "2a", 0, 0, 0], ["Br", "4e", 0.1587, 0.01, 0.2396], ["Br", "4e", 0.2254, 0.6832, 0.046], ["Br", "4e", 0.3516, 0.1536, 0.0389]], "relaxed_in": "r²SCAN+rVV10", "starting_structure": "a calculated one from the Alexandria database"}, "values": {"band_gap_eV": 2.07, "gap_type": "between opposite spins", "valence_top_at": "Γ", "conduction_bottom_at": "Γ", "least_direct_gap_eV": 2.23, "least_direct_gap_at": "Γ", "sizes_of_the_largest_moments_within_atomic_spheres_μB": {"Cu": 0.58}}, "ground_state": {"method": "r²SCAN+rVV10", "program": "dft", "energy_above_hull_meV_per_atom": 16, "band_gap_eV": 0.87, "magnetic_order": "ferromagnetic", "kind_of_order_is_decided_in_this_method": false}, "notes_on_the_results": {"notes": ["The valence top is in the majority spin, and the conduction bottom in the other.", "The remaining notes are on the crystal's structure and ground state.", "The magnetic order is undecided, since the lowest states are too close to rank with confidence."]}, "run_times": {"this_property": ["HSE06 single point with band energies (18 atoms, 12 k-points, bands at 7 k-points, spin-polarised): 89 s on 16 vCPUs (Intel Xeon)."]}}